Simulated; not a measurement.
{"formula": "Tl3HgNp3S8", "space_group": "P-1", "property": "effective masses", "method": {"name": "r²SCAN+rVV10 without spin–orbit coupling or phonons, as the bare bands' conductivity masses, averaged over each edge's carriers at 300 K", "program": "The DFT code and BoltzTraP2 26.3.1", "known_error": "We have no test on magnets or on bands as narrow as its electrons', whose masses depend strongly on the functional, and whose real carriers often hop as small polarons."}, "notes": ["A carrier's mass is the harmonic mean over directions.", "The distance to the next band is the least at one k-point, among the states within 0.1 eV of the edge.", "A density-of-states mass is that of one band with both spins which would hold as many carriers.", "The moments are held in their order, which a real crystal may have lost at 300 K. Another order, even of nearly the same energy, can halve or double a heavy mass.", "Values are capped at 50 mₑ. A heavier mass is only rough, and the interpolation's noise can make it far too light.", "In reality an actinide's 5f bands are much changed by spin–orbit coupling and by correlation, which are left out, so the figures for any edge that is made of them are only a rough guide.", "Coordinates of k are in the reciprocal axes of the conventional cell.", "The remaining notes are on the crystal's structure and ground state.", "The crystal's structure is within 0.1 Å of space group C2/m.", "A partly filled 5f shell has several states in r²SCAN, and a calculation can end in one that is up to 0.1 eV per atom above the lowest, with another gap and another ranking of the magnetic orders. An order of the 5f electrons can distort a crystal far more here than it really does: in our tests it strained a cubic one by 3.5%.", "The ground state's moments on neptunium are the spins alone, without the orbital moments that spin–orbit coupling brings. The real moments on neptunium, and their order, may be quite different, or they may vanish.", "r²SCAN puts the filled 5f levels of neptunium too high and the empty ones too low, so the real gap may be much wider than r²SCAN's.", "With spin–orbit coupling a gap in r²SCAN+rVV10 is usually too narrow, so it needn't be nearer the real one than the gap without.", "r²SCAN+rVV10 can choose the wrong magnetic order, or give one to a crystal that really has none."], "caution": "Some of these results are doubtful; see the notes after them.", "values": {"electron_mass_mₑ": 3.1, "electron_masses_by_direction_mₑ": {"at 20° from the normal to the ac plane": 1.4, "at 8° from a": 4.3, "normal to the ab plane": "over 50"}, "electron_density_of_states_mass_mₑ": 2.9, "effective_density_of_conduction_states_at_300_K_per_cm3": 1.2e+20, "conduction_bottom_at": "zone-boundary point k = (0, 0.5, 0)", "distance_to_the_next_conduction_band_of_its_spin_eV": 0.01, "distance_to_the_conduction_bottom_of_the_other_spin_eV": 0.91, "hole_mass_mₑ": 2.4, "hole_masses_by_direction_mₑ": {"at 7° from [11−1]": 1.0, "at 11° from [1−11]": 5.2, "at 11° from [1−1−1]": 14}, "hole_density_of_states_mass_mₑ": 2.5, "effective_density_of_valence_states_at_300_K_per_cm3": 1e+20, "valence_top_at": "zone-boundary point k = (0, 0.5, 0)", "distance_to_the_next_valence_band_of_its_spin_eV": 0.19, "distance_to_the_valence_top_of_the_other_spin_eV": 0.94}, "structure": {"cell": {"a": 7.906, "b": 7.935, "c": 8.514, "alpha": 64.48, "beta": 64.69, "gamma": 63.56}, "sites": [["Tl", "1a", 0, 0, 0], ["Tl", "1c", 0, 0.5, 0], ["Tl", "1d", 0.5, 0, 0], ["Hg", "1b", 0, 0, 0.5], ["Np", "1f", 0.5, 0, 0.5], ["Np", "1g", 0, 0.5, 0.5], ["Np", "1h", 0.5, 0.5, 0.5], ["S", "2i", 0.2167, 0.2081, 0.3157], ["S", "2i", 0.2617, 0.7024, 0.2882], ["S", "2i", 0.269, 0.2607, 0.7028], ["S", "2i", 0.3051, 0.7443, 0.7131]], "relaxed_in": "r²SCAN+rVV10", "starting_structure": "a calculated one from the Alexandria database"}, "ground_state": {"method": "r²SCAN+rVV10", "program": "dft", "energy_above_hull_meV_per_atom": 90, "magnetic_order": "ferromagnetic", "kind_of_order_is_decided_in_this_method": false}, "notes_on_the_results": {"notes": ["Spin–orbit coupling, which is left out, takes much of r²SCAN+rVV10's gap, so the real masses may be far from these, and even several times lighter.", "Electrons, whose edge lies at the zone-boundary point k = (0, 0.5, 0): 1.41 mₑ at 20° from the normal to the ac plane, 4.29 at 8° from a and 62 normal to the ab plane, with a harmonic mean of 3.14. Their density-of-states mass, that of one band with both spins which would hold as many carriers as all their valleys do, is 2.90 mₑ. At the edge's own wavevector, the next band of its spin lies 0.42 eV higher. Among the states within 0.1 eV of the edge, that vertical distance falls to about 0.01 eV. The other spin's edge lies about 0.91 eV higher.", "HSE06 puts the conduction bottom at zone-boundary point k = (0.5, 0, 0), so the electrons' masses may differ from these.", "HSE06 puts the valence top at zone-boundary point k = (0.5, 0, 0), so the holes' masses may differ from these.", "The gap of these bands, 0.14 eV, is well under HSE06's, 0.48, so their edges may be other states than the real ones, or have other shapes.", "The remaining notes are on the crystal's structure and ground state.", "The crystal's relaxation began in space group C2/m with 15 atoms in the primitive cell, and didn't keep that symmetry.", "The magnetic order is undecided, since an order that lay near or below parallel spins in rougher runs has no final run on this structure."]}, "run_times": {"this_property": ["r²SCAN+rVV10 single point with band energies, 5 runs (15 atoms, 120 k-points, spin-polarised): from 7.1 min (bands at 76 k-points) to 25 min (bands at 320 k-points) on 16 vCPUs, summing to 86 min.", "BoltzTraP2, band interpolation and Boltzmann transport (15 atoms, 9 bands, 593 irreducible k-points): 7 s on 4 vCPUs (AMD EPYC).", "Together these used 23 vCPU-hours."]}}